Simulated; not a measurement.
{"formula": "NiPdCuAl", "space_group": "I-4m2", "property": "plasma frequency and Fermi velocity", "method": {"name": "r²SCAN", "program": "The DFT code and BoltzTraP2 26.3.1", "known_error": "In our tests on 28 metals, its plasma frequencies missed the measured ones by 13% in the median and were mostly too high, most of all in the magnets Fe and FeSn, at 1.7 and 2.6 times the measured."}, "notes": ["BoltzTraP2 interpolated the bands from 338 irreducible k-points. The sums over the Fermi surface are at 300 K, without spin–orbit coupling. The plasma frequency is Drude's, unscreened. All electrons are taken to have one mean free path λ, which isn't calculated. Correlations that make electrons heavier are left out."], "structure": {"cell": {"a": 3.86, "c": 6.702}, "sites": [["Ni", "2a", 0, 0, 0], ["Pd", "2b", 0, 0, 0.5], ["Cu", "2c", 0, 0.5, 0.25], ["Al", "2d", 0, 0.5, 0.75]], "relaxed_in": "r²SCAN", "starting_structure": "a calculated one from the Alexandria database"}, "values": {"plasma_frequency_eV": 6.54, "rms_fermi_velocity_1e5_m_per_s": 8.84, "resistivity_times_mean_free_path_1e-16_ohm_m2": 10.2, "lowest_plasma_frequency_eV": 5.46, "highest_plasma_frequency_eV": 8.29, "resistivity_times_mean_free_path_along_best_axis_1e-16_ohm_m2": 6.42, "resistivity_times_mean_free_path_along_worst_axis_1e-16_ohm_m2": 14.6}, "ground_state": {"method": "r²SCAN", "program": "dft", "energy_above_hull_meV_per_atom": 40, "magnetic_order": "none"}, "notes_on_the_results": {"notes": ["The plasma frequency is 5.46 eV in the ab plane and 8.29 along c, with a root mean square of 6.54. On their own k-mesh, these sums have 0.26 states per eV and atom at the Fermi level.", "The resistivity times λ is 14.6 × 10⁻¹⁶ Ω m² in the ab plane and 6.42 along c, with a harmonic mean of 10.2."]}, "run_times": {"this_property": ["r²SCAN single point with band energies, 3 runs (4 atoms, 800 k-points): from 18 s (bands at 163 k-points) to 31 s (bands at 338 k-points) on 4 vCPUs (Intel Xeon), summing to 71 s.", "BoltzTraP2, band interpolation and Boltzmann transport, 2 runs (4 atoms, 4 bands): 8 s (338 irreducible k-points) and 9 s (163 irreducible k-points) on 4 vCPUs (Intel Xeon).", "Together these used 5.9 vCPU-minutes."]}}